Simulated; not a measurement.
{"formula": "Ag2HgSnSe4", "space_group": "Pmn2_1", "property": "point defect", "of": {"defect": "Sr on Ag's site"}, "method": {"name": "r²SCAN+rVV10 supercell at one k-point, searched from several starting structures in PBEsol, corrected for its size, and set against HSE06's band edges, with the energies of the states that are stable or nearly so from a larger supercell of 96 atoms", "program": "VASP 6.6.1, with our DFT code for the band edges and the permittivity, and pydefect 0.10.1 for the correction", "known_error": "Twenty donors' levels were 0.15 eV from measured ones on average, but the seven deeper than 0.1 eV were 0.4 off and the worst 1.4; formation energies were 0.5 eV off for Schottky and Frenkel pairs, nearly all in halides, and a like calculation of neutral oxygen vacancies was 0.8 eV off; those tests had no larger supercell and no host whose gap r²SCAN closes."}, "notes": ["Charges from +1 to −1 were calculated, in a supercell of 48 atoms whose images lie 10.3 Å apart. There, at one mean-value k-point, away from Γ, VASP relaxed 15 defect structures with PBEsol, and then, with r²SCAN+rVV10, the best at each charge that the defect held. A relaxation stops, often at its first step in the second functional, once it is predicted to gain under 4 meV more in the first or 8 meV in the second, and that gain is counted. One that runs out of steps may have up to 50 meV left. The size correction (after Kumagai and Oba) uses a static permittivity taken as 12.4 to 16.6 by axis. In our DFT code's perturbation theory with r²SCAN a polar vibration is too near zero in frequency to fix the permittivity, and that vibration is taken as real and very soft. That functional gives this crystal next to no gap, so the permittivity is a rough one, from a coarse k-mesh that avoids the points of high symmetry.", "The remaining notes are on the crystal's structure and ground state.", "r²SCAN+rVV10 puts Cu's and Ag's filled d levels too high, so such a compound's gap is typically 0.6 to 1.1 eV too narrow, and can close."], "caution": "Some of these results are doubtful; see the notes after them.", "values": {"host_band_gap_eV": 0.43, "stable_charges": [1, 0], "transition_levels": [{"charges": "+1/0", "above_valence_band_eV": 0.43, "below_conduction_band_eV": 0.01, "kind": "shallow donor"}], "formation_energy_with_fermi_level_at_valence_band_top_eV": {"+1": 0.56, "0": 0.99}, "formation_energy_with_fermi_level_in_mid_gap_eV": 0.78, "growth_for_these_energies": {"favours_the_defect": "most", "chemical_potentials_from_elements_at_0_K_eV": {"Sr": -4.63, "Ag": -0.1}, "in_equilibrium_with": ["the phases into which the crystal would decompose, in its place", "solid SnSe₂ from the Materials Project", "solid Ag₈SnSe₆ from the Materials Project", "solid AgSnSe₂ from the Materials Project", "solid Sr₂SnSe₅ from the Materials Project"]}}, "structure": {"cell": {"a": 8.386, "b": 7.45, "c": 7.073}, "sites": [["Ag", "4b", 0.2438, 0.1794, 0], ["Hg", "2a", 0, 0.3518, 0.4695], ["Sn", "2a", 0, 0.6678, 0.9791], ["Se", "2a", 0, 0.3489, 0.8529], ["Se", "2a", 0, 0.6828, 0.3408], ["Se", "4b", 0.2554, 0.1562, 0.3665]], "relaxed_in": "r²SCAN+rVV10", "starting_structure": "a measured one from the Crystallography Open Database"}, "ground_state": {"method": "r²SCAN+rVV10", "program": "our DFT code", "energy_above_hull_meV_per_atom": 14, "magnetic_order": "none"}, "notes_on_the_results": {"notes": ["Aligned by the mean electrostatic potential, HSE06's valence-band top lies 0.30 eV below r²SCAN+rVV10's, and its conduction-band bottom 0.09 eV above r²SCAN+rVV10's, whose gap is 0.04 eV with the supercell's settings. Since its bands meet or nearly do, r²SCAN+rVV10's edges needn't be the same states as HSE06's, so whatever rests on them is rough. Spin–orbit coupling is left out, and may narrow that gap by up to a few tenths of an eV. Unless it is said below, a deep level stays put while those edges move, so its depth changes by that edge's shift.", "With r²SCAN+rVV10, VASP also relaxed the states that are stable or nearly so in a larger supercell, of 96 atoms whose images lie 13.3 Å apart, and corrected them likewise. That changed their energies by −0.01 eV at +1. The results include those changes, while the structures and any other state's energy are the first cell's. Counting from the valence-band top, the first cell alone gave (+1/0) shallow, under 0.01 eV from the conduction-band bottom by a hydrogen-like model.", "The level (+1/0) is shallow: no deeper state of its electron was found by a search that began in PBEsol, and a hydrogen-like model with a calculated band mass of 0.097 free-electron masses binds it by under 0.01 eV.", "At a charge of +1, it has 4 Se at 2.91 to 2.98 Å, where Ag had 4 Se at 2.60 to 2.67 Å, and lies 0.3 Å off the site.", "These energies put the crystal 14 meV per atom above its competing phases of other formulas, which is within the functional's error, so it is taken as level with them, which narrows the chemical potentials' range or fixes them.", "At a charge of −1 the extra electrons spread widely from each of the search's usual starting structures that settled in PBEsol, whose conduction band lies too low. So four distorted starting structures were relaxed again at a k-point where that band lies 0.27 eV higher. The lowest structure that kept those electrons localised was relaxed in r²SCAN+rVV10 at the usual k-point, and kept them there too.", "With the Fermi level at the valence-band top, the formation energy is 2.49 eV at a charge of −1. By these runs that charge is never stable, and in a larger cell the defect may not keep it.", "With so narrow a gap in r²SCAN the bands are far from parabolic, so the band mass is rough, and so is a shallow level's depth. Only the nearest neighbours are listed, so longer bonds may be left out."]}, "run_times": {"this_property": ["Our DFT code, r²SCAN single point, 2 runs (16 atoms): 23 s (24 k-points) and 72 s (200 k-points) on 4 vCPUs (Intel Xeon).", "Our DFT code, r²SCAN single point with band energies (16 atoms, 120 k-points, bands at 127 k-points): 4 s on one H100 GPU.", "Our DFT code, r²SCAN single point with band energies, 2 runs (16 atoms, 120 k-points): 14 s (bands at 20 k-points) and 31 s (bands at 18 k-points) on 16 vCPUs.", "Our DFT code, r²SCAN single point with band energies (16 atoms, 54 k-points, bands at 4 k-points): 40 s on 4 vCPUs (Intel Xeon).", "Our DFT code, HSE06 single point with band energies, 2 runs (16 atoms, 36 k-points): 3.4 min (bands at 4 k-points) and 12 min (bands at 3 k-points) on 16 vCPUs (AMD EPYC).", "Our DFT code, HSE06 single point (16 atoms, 36 k-points): 9.7 min on 16 vCPUs (Intel Xeon).", "Our DFT code, r²SCAN DFPT permittivity and Born charges with their ground state (16 atoms, 3×3×3 k-mesh): 6.3 min on 16 vCPUs (AMD EPYC).", "Our DFT code, r²SCAN DFPT Γ-point phonons with their ground state (16 atoms, 3×3×3 k-mesh): 76 min on 16 vCPUs (AMD EPYC).", "pydefect, finite-size charge corrections, 16 runs: 2 to 3 s each on 4 vCPUs (AMD EPYC), summing to 33 s.", "Its runs, timed or not, include those on the perfect crystal, and any on an element, but not those behind its hull of competing phases."]}}